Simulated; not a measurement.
{"step": "HCOOH* → HCOO* + H*", "covered_by": "Cl*, 6 in the cell, or 5.6 a nm²", "face": "Rh(211)", "about": "Part of a network of reactions for the thermal atomic layer deposition of Rh on itself. The slab was cut from the crystal at rev-vdW-DF2's lattice (a = 3.811 Å), and is 8.4 Å thick, with its lowest 50% of atoms held. It has (111) terraces three atoms wide, between (100) steps. In rev-vdW-DF2's tests of this slab with Cl, CO and an adatom, a finer k-mesh than the energies' moved an energy of adsorption by up to 0.02 eV (1.3%), a wider cell (where the site was the same) by 0.006 eV (0.4%), and more held layers by 0.03 eV (1.7%), where the percentages are of those energies' mean size. The clean slab has no moment in rev-vdW-DF2, but r²SCAN+rVV10 has a magnetic state that is 2 meV an atom lower, which isn't used.", "method": "Plane-wave PAW DFT in our DFT code. rev-vdW-DF2 made the structures and vibrations, from starts that learned potentials proposed, and r²SCAN+rVV10, optB88-vdW and RPBE are single points on those structures. optB88-vdW is close kin to rev-vdW-DF2, so their agreement shows little. RPBE has no dispersion, so it binds large fragments too weakly, to the slab and to each other. A star marks what is adsorbed. Energies are electronic, with no zero-point energy unless they say so. PET-MAD ran with D3 dispersion. The slab is Rh72, with its lowest 36 atoms held, in a cell of 1.07 nm² by 25 Å, with a dipole correction. Its k-mesh is 2×2 shifted for structures and 3×3 for energies, which are extrapolated from a Gaussian smearing of 0.2 eV. Each energy had a search for lower electronic states. rev-vdW-DF2's also tested for a magnet, and the other methods have spin only where it found one. In a bond or a structure the slab's atoms are marked (s) and the layer's (l), and z is from the slab's highest atom under the layer alone. Atoms count as bonded within 1.22 times the sum of their covalent radii plus 0.1 Å, and hollows of different stacking aren't told apart. Wavenumbers are with the slab held still, so by the reduced mass the stretch of a bond to one of its atoms is too low, by up to about half where that atom is much the lighter. The layer is held still too, so the stretch of a heavy atom's bond to one of its light atoms can be several times too low. The layer's copies are spectators, and whatever the equation names is added to them. Every structure has that same count, which stay whole on the slab but are arranged anew, and its energy is taken against the layer alone, as its own search arranged it, which needn't be the lowest way. What is added can squeeze the spectators into the rest of a small cell, which can cost more than on a wide face at this coverage. Only a metal atom that is added, bare or in a complex, may bond to spectators, and not if one of its ligands is their like. Any other bond to one counts as another species, and so as another step. Whether such a layer would form, or last at a process's temperature, isn't tested here. Each reactant and product is at its lowest found, in a cell of its own with the whole layer.", "the_layer_alone_in_rev-vdW-DF2": {"copies_by_their_bonds": {"Cl to 3 Rh": 3, "Cl to 2 Rh": 3}}, "search": "The learned potential PET-MAD began 18 scans and 40 guesses with the bonds half made, tried tops in 64 further arrangements of the spectators, and refined the lowest. DFT tried 3 of its lowest paths, and a lower one may exist. Moves between sites, of the spectators too, are taken to be faster than the step.", "known_errors": ["Against 15 barriers of small molecules on Ru, Rh, Ir and NiAl, derived from measurements (three are those of functionals that match molecular beams, one of them RPBE), the mean absolute error was 0.41 eV (46% of the mean size) in rev-vdW-DF2, 0.50 (55%) in r²SCAN+rVV10, 0.35 (39%) in optB88-vdW and 0.16 (18%) in RPBE. On average rev-vdW-DF2 put the 7 from the gas 0.56 eV (77%) too low, the 5 splittings on the surface 0.29 eV (31%) too low and the 3 recombinations 0.28 eV (22%) too high. In rev-vdW-DF2, 29 differences between them of over 0.2 eV (0.87 on average) were 58% off, and 86% had the right sign. So rev-vdW-DF2 missed our pass mark (0.2 eV and 25%, with differences under 50% off and 85% right in sign). RPBE met it. Trends between faces are barely tested. No measured case had a halogen, a precursor or a large ligand, or was on Mo or a silicide.", "That check is of clean faces. Among spectators only two values were checked, water's binding among O on Ru and CO's barrier to burning among O on Rh (with 0.44 of a layer, against the measured 0.5), and the mean absolute error was 0.18 eV (20% of the mean size) in rev-vdW-DF2, 0.33 (37%) in r²SCAN+rVV10, 0.18 (21%) in optB88-vdW and 0.27 (30%) in RPBE. These are too few for a pass.", "A lower arrangement may exist. A fragment that is no step's reactant has seldom had such a start.", "Of 161 random states and tops on covered faces, a search twice as long from another seed found one lower by over 0.1 eV for 29 (18%), by 1.12 eV at most, and only a higher one for 25. It found one for 1 of the 2 that had none.", "In 14 random cases with no spin in the narrower cells, VASP's r²SCAN+rVV10 gave the saddles' heights over their two ends within 0.008 eV of this program's on average (1.0% of their mean size), and 0.04 eV at worst."], "outcome": "The top is a saddle that was converged on DFT's forces, with a negative curvature along its mode. DFT relaxations from its two sides gave the structures before and after it. Those could stop at 0.05 eV/Å, so either may be a shelf and no true minimum.", "top_above_the_reactants_eV": {"covered": {"rev-vdW-DF2": 0.55, "r²SCAN+rVV10": 0.53, "optB88-vdW": 0.64, "RPBE": 0.83, "range": "0.30 eV, 47% of their mean size (0.11 eV without RPBE)"}, "clean": {"rev-vdW-DF2": 0.37, "r²SCAN+rVV10": 0.32, "optB88-vdW": 0.38, "RPBE": 0.57}}, "top_above_the_free_molecule_eV": {"covered": {"rev-vdW-DF2": -0.01, "r²SCAN+rVV10": -0.22, "optB88-vdW": -0.01, "RPBE": 1.02, "range": "1.24 eV, 394% of their mean size (0.21 eV without RPBE)", "signs": "differ, but only by RPBE's"}, "clean": {"rev-vdW-DF2": -0.63, "r²SCAN+rVV10": -0.87, "optB88-vdW": -0.65, "RPBE": 0.19}}, "top_above_the_products_eV": {"covered": {"rev-vdW-DF2": 0.71, "r²SCAN+rVV10": 0.87, "optB88-vdW": 0.73, "RPBE": 0.56, "range": "0.31 eV, 43% of their mean size (0.16 eV without RPBE)"}, "clean": {"rev-vdW-DF2": 1.2, "r²SCAN+rVV10": 1.29, "optB88-vdW": 1.21, "RPBE": 1.32}}, "reaction_energy_eV": {"covered": {"rev-vdW-DF2": -0.15, "r²SCAN+rVV10": -0.34, "optB88-vdW": -0.09, "RPBE": 0.27, "range": "0.61 eV, 287% of their mean size (0.25 eV without RPBE)", "signs": "differ, but only by RPBE's"}, "clean": {"rev-vdW-DF2": -0.83, "r²SCAN+rVV10": -0.97, "optB88-vdW": -0.83, "RPBE": -0.75}}, "rise_of_the_top_from_the_clean_face_eV": {"rev-vdW-DF2": 0.62, "r²SCAN+rVV10": 0.65, "optB88-vdW": 0.63, "RPBE": 0.84, "range": "0.22 eV, 32% of their mean size (0.03 eV without RPBE)", "signs": "agree"}, "rates": {"about": "By transition-state theory, at kT/h over the highest in free energy of the top and the two sides, with no tunnelling, diffusion or count of equivalent paths. Where two fragments meet, a constant is per site, and is to be multiplied by both coverages. The adsorbate's atoms vibrate harmonically on a rigid slab, with imaginary modes and those under 50 cm⁻¹ raised to that, which understates the entropy of what is loosely bound. They leave out the layer's own vibrations and the entropy of its arrangements.", "°C": [200, 300, 400], "forward": {"rev-vdW-DF2_zero_point_change_to_the_top_eV": -0.21, "rev-vdW-DF2_prefactor_over_the_top_at_300_°C_per_s": "4.3e+12", "log10_rate_constant_per_s": {"rev-vdW-DF2": [8.9, 9.6, 10.1], "r²SCAN+rVV10": [9.2, 9.8, 10.3], "optB88-vdW": [8.0, 8.9, 9.5], "RPBE": [5.9, 7.2, 8.0], "range": [3.3, 2.6, 2.3], "range_without_RPBE": [1.2, 0.9, 0.8]}}, "backward": {"rev-vdW-DF2_zero_point_change_to_the_top_eV": -0.1, "rev-vdW-DF2_prefactor_over_the_top_at_300_°C_per_s": "2.8e+13", "log10_rate_constant_per_s": {"rev-vdW-DF2": [6.8, 8.1, 8.9], "r²SCAN+rVV10": [5.1, 6.6, 7.7], "optB88-vdW": [6.6, 7.9, 8.8], "RPBE": [8.4, 9.4, 10.1], "range": [3.3, 2.8, 2.4], "range_without_RPBE": [1.7, 1.5, 1.2]}}, "from_the_gas": {"about": "Of an ideal gas that is trapped at every collision, and then either leaves or takes this step, on 15 sites a nm². It assumes a free way to where the path begins, which may be a ready hole in the layer, so the real chance may be orders of magnitude lower.", "collisions_per_site_and_s_at_10_Pa": [12000.0, 11000.0, 10000.0], "log10_chance_per_collision_if_the_way_in_is_free": {"rev-vdW-DF2": [-2.2, -2.4, -2.5], "r²SCAN+rVV10": [-0.3, -0.6, -0.9], "optB88-vdW": [-2.2, -2.3, -2.4], "RPBE": [-13.2, -11.5, -10.2], "range": [12.9, 10.9, 9.3], "range_without_RPBE": [1.9, 1.8, 1.6]}}}, "in_rev-vdW-DF2": {"apart": {"HCOOH*": "O to 1 Rh", "H*": "H to 2 Rh", "HCOO*": "O to 1 Rh (×2)"}, "along_the_path": {"before": {"eV_against_the_top_on_the_structures_mesh": -0.53, "parting_O4–H5_Å": 1.01, "bonded": "O to 1 Rh"}, "top": {"eV_against_the_top_on_the_structures_mesh": 0.0, "parting_O4–H5_Å": 1.62, "bonded": "O to 1 Rh; H to 2 Rh"}, "after": {"eV_against_the_top_on_the_structures_mesh": -0.02, "parting_O4–H5_Å": 2.01, "bonded": "O to 1 Rh; H to 2 Rh"}}, "at_the_top": {"bonds_to_the_slab_Å": {"O1–Rh(s)": [2.05], "H5–Rh(s)": [1.78, 1.95]}, "own_bonds_Å": {"O1–C2": 1.28, "C2–H3": 1.11, "C2–O4": 1.25}, "bader_charge_e": -0.38, "bader_charges_e": {"O1": -1.06, "C2": 1.57, "H3": 0.08, "O4": -1.09, "H5": 0.11}, "work_function_eV": {"the_layer_alone": 5.68, "with_it": 5.47}, "wavenumbers_cm-1": "266i 56 80 98 296 334 466 577 601 769 974 1263 1298 1552 2925", "to_the_nearest_spectators_Å": ["O4–Cl(l) 3.26", "O4–Cl(l) 3.45", "O1–Cl(l) 3.63"], "structure_Å": "O1 0.00 0.00 2.02; C2 0.75 0.91 2.53; H3 0.77 0.91 3.64; O4 1.44 1.74 1.91; H5 1.19 1.44 0.34; Rh(s) -0.02 -0.05 -0.03; Rh(s) 1.37 1.64 -1.42; Cl(l) 2.34 4.86 1.57; Cl(l) 4.82 1.66 1.21; Cl(l) 0.68 -3.48 1.23"}}, "notes": ["In RPBE the reactant lies above the free molecule at this structure, so barriers and rates from that state mean little there."], "doubts": ["The barrier to getting through the layer from the gas has no estimate here, and may be what limits this step."], "run_times": ["a search for a fragment's layers with the learned potential PET-MAD (90 atoms): 3,252 s on 16 vCPUs (AMD EPYC).", "anneals by molecular dynamics, and relaxations with a learned potential, and not DFT (78 atoms): 102 s on one shared H100.", "relaxations with a learned potential, and not DFT (78 atoms): 1 s on one shared H100.", "rev-vdW-DF2 relaxation of a slab in our DFT code, 4 runs (78 atoms): 85 to 139 s each on 16 vCPUs (AMD EPYC).", "rev-vdW-DF2 single point on a slab in our DFT code, with a search for lower electronic states, 3 runs (78 to 83 atoms): 26 to 692 s each on 16 vCPUs (AMD EPYC, Intel Xeon).", "a search for a fragment's poses with the learned potential PET-MAD (77 atoms): 394 s on 16 vCPUs (AMD EPYC).", "a search for a step's saddles with the learned potential PET-MAD, 2 runs (77 to 83 atoms): 647 to 994 s each on 16 vCPUs (AMD EPYC, Intel Xeon).", "a search for a fragment's poses among spectators with the learned potential PET-MAD (83 atoms): 452 s on 16 vCPUs (Intel Xeon).", "rev-vdW-DF2 search for a saddle and its ends in our DFT code, with the learned potential PET-MAD choosing the steps (83 atoms): 649 s on 16 vCPUs (AMD EPYC).", "r²SCAN+rVV10 single point on a slab in our DFT code, with a search for lower electronic states, 2 runs (78 to 83 atoms): 249 to 289 s each on 16 vCPUs (AMD EPYC, Intel Xeon).", "optB88-vdW single point on a slab in our DFT code, with a search for lower electronic states, 2 runs (78 to 83 atoms): 61 to 74 s each on 16 vCPUs (AMD EPYC).", "RPBE single point on a slab in our DFT code, with a search for lower electronic states, 2 runs (78 to 83 atoms): 60 to 90 s each on 16 vCPUs (AMD EPYC, Intel Xeon).", "rev-vdW-DF2 force constants of an adsorbate by finite differences in our DFT code (83 atoms): 838 s on 16 vCPUs (Intel Xeon)."]}